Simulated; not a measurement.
{"formula": "La4RuN", "space_group": "C2/m", "property": "Bader charges", "method": {"name": "r²SCAN+rVV10, with Bader's analysis of the density", "program": "our DFT code", "known_error": "In our tests on over 100 crystals, our DFT code's and VASP's mean charges of an element differed by 0.01 e in the median, and by about 0.3 e at most, in perchlorates, where our DFT code's match a calculation with all the electrons."}, "notes": ["Sites are numbered by element in the order of the structure's list, and are given only where an element's atoms differ by 0.05 e or more.", "A Bader charge is not an oxidation state: in a salt it's usually smaller, and in an alloy it also counts how the atoms share the space.", "Our own script averages the atoms' charges, and gives any maximum of the density on a bond between two like atoms of a non-metal or metalloid to those atoms.", "Electrons between the atoms, as in an electride, count as an atom's unless the density has a maximum there."], "caution": "The crystal's structure or ground state is in some doubt; see the notes after the results.", "values": {"mean_charges_e": {"La": 0.9, "Ru": -1.83, "N": -1.79}, "charges_of_unlike_sites_e": {"La1": 0.87, "La2": 0.94}, "mean_basin_volumes_Å3": {"La": 31.9, "Ru": 31.3, "N": 15.9}}, "structure": {"cell": {"a": 13.204, "b": 4.027, "c": 6.757, "beta": 103.55}, "sites": [["La", "4i", 0.1089, 0, 0.3903], ["La", "4i", 0.3851, 0, 0.1544], ["Ru", "2a", 0, 0, 0], ["N", "2d", 0, 0.5, 0.5]], "relaxed_in": "r²SCAN+rVV10", "starting_structure": "a calculated one from the Alexandria database"}, "ground_state": {"method": "r²SCAN+rVV10", "program": "our DFT code", "energy_above_hull_meV_per_atom": 94, "magnetic_order": "ferromagnetic", "kind_of_order_is_decided_in_this_method": false}, "notes_on_the_results": {"notes": ["The remaining notes are on the crystal's structure and ground state.", "The magnetic order is undecided, since the lowest states are too close to rank with confidence. DFT often gives a metal weak moments that the real one lacks, so this one's may not be real."]}, "run_times": {"this_property": ["Our DFT code, r²SCAN+rVV10 single point with Bader charges (6 atoms, 540 k-points, spin-polarised): 52 s on 16 vCPUs (AMD EPYC)."]}}